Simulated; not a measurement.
{"formula": "Ti4CrPd3", "space_group": "P4/mmm", "property": "orbital make-up of the electronic states", "method": {"name": "r²SCAN, with Löwdin's projections of the states", "program": "our DFT code", "known_error": "In our tests on 61 crystals, our DFT code and VASP agreed within 0.05 eV on a centre and 1 point on a share nine times in ten, but another choice of orbitals often changes a share by 10 to 60% of itself, and typically moves a centre by 0.1 eV, or by 0.3 for an early metal's d and 0.7 for a metal's p."}, "notes": ["Our DFT code projects the states on free atoms' orbitals, made orthogonal by Löwdin's method, and our own script averages over energy, so counts and shares are approximate.", "A shell's centre is the mean energy of the middle 80% of its filled states, over all its element's atoms, and its marks are the means around their 10% and 90% points. Its count includes its share of the bonds, so a formally empty shell has one too.", "Energies are from the Fermi level, and states are counted down to −12 eV, or −17 for Ti 3d and Cr 3d. A shell may have gaps between its marks, so its centre is a mean and needn't be a level. Weight in a distant band can pull a mark far out, and the centre too.", "Densities of states are of both spins, and are converged to about 5%, except beside narrow peaks and in dips. Those at the Fermi level are averaged over about 0.1 eV, so beside a steep edge they take in its tail.", "The rest of the states lies in shells that aren't named, such as most elements' outer s, or in no orbital, as between the atoms. Most metals' empty p shells aren't projected on, so their neighbours' counts and shares take in part of that weight.", "The remaining notes are on the crystal's structure and ground state.", "r²SCAN puts the magnetic metals Cr, Fe and Co too low in energy beside many of their compounds, so one that has been made can seem unstable, most of all where that element is among its competing phases.", "r²SCAN can give a metal moments that are too large, or that the real one lacks, and can choose the wrong order."], "caution": "The crystal's structure or ground state is in some doubt; see the notes after the results.", "structure": {"cell": {"a": 2.942, "c": 14.122}, "sites": [["Ti", "2g", 0, 0, 0.111], ["Ti", "2g", 0, 0, 0.3696], ["Cr", "1c", 0.5, 0.5, 0], ["Pd", "1d", 0.5, 0.5, 0.5], ["Pd", "2h", 0.5, 0.5, 0.2363]], "relaxed_in": "r²SCAN", "starting_structure": "a calculated one from the Alexandria database"}, "values": {"filled_shells": {"Ti 3d": {"electrons_per_atom": 2.8, "centre_eV": -1.84, "lower_mark_eV": -4.5, "upper_mark_eV": -0.3}, "Cr 3d": {"electrons_per_atom": 5.2, "centre_eV": -1.78, "lower_mark_eV": -3.2, "upper_mark_eV": -0.7}, "Pd 4d": {"electrons_per_atom": 9.2, "centre_eV": -3.86, "lower_mark_eV": -5.0, "upper_mark_eV": -2.3}}, "states_at_the_fermi_level_per_eV_per_atom": 0.68, "mean_states_per_eV_per_atom_in_ranges_from_the_fermi_level": {"−1.5 to 0 eV": 0.91, "−0.3 to 0 eV": 0.8, "0 to 0.3 eV": 0.75, "0 to 1.5 eV": 1.11}, "shares_at_the_fermi_level_percent": {"Ti 3d": 63, "Pd 4d": 15, "Cr 3d": 6, "the rest": 16}, "states_at_the_fermi_level_per_eV_per_atom_of_its_element": {"Ti 3d": 0.86, "Cr 3d": 0.33, "Pd 4d": 0.28}}, "ground_state": {"method": "r²SCAN", "program": "our DFT code", "energy_above_hull_meV_per_atom": 41, "magnetic_order": "ferromagnetic", "kind_of_order_is_decided_in_this_method": false}, "notes_on_the_results": {"notes": ["Within 1.5 eV of the Fermi level the density of states, per eV and atom and averaged over about 0.1 eV, is highest (1.47) at +0.90 eV. Within 1.5 eV of the Fermi level it is lowest (0.68) at +0.05 eV.", "The remaining notes are on the crystal's structure and ground state.", "The magnetic order is undecided, since the lowest states are too close to rank with confidence."]}, "run_times": {"this_property": ["Our DFT code, r²SCAN single point with density of states (8 atoms, 432 k-points, 2,420-point k-mesh for the density of states, spin-polarised): 48 s on 16 vCPUs (AMD EPYC)."]}}